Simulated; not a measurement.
{"subject": "Diffusion of one S adatom on Hf(0001)", "series": ["Adatoms on Hf(0001), in which the adatom changes", "S adatoms on metals' close-packed faces, in which the substrate's metal changes"], "substrate": "The cell has Hf₆₄ and one adatom, in 12.64 × 12.64 Å at 60°, and is 22.8 Å high. It was cut from the hcp crystal (a = 3.160 Å in PBEsol, and r²SCAN+rVV10's c/a of 1.577), with close-packed rows along x, and its lowest 32 atoms are held. The clean slab was relaxed in each semilocal method, also from one random shake, which found nothing lower by over 0.02 eV. No other reconstruction was tried, whatever the real face does.", "method": {"PBEsol": "Plane-wave PAW in the DFT code, with a cutoff of 420 eV (the middle of a smooth one), 3 × 3 k-points centred on Γ, Gaussian smearing of 0.15 eV extrapolated to zero, and a dipole correction. Sites and saddles were run without spin, unless a test of each found a lower magnetic state. Each site and saddle is converged to 0.03 eV/Å on DFT's own forces, and each saddle's DFT curvature along its path is negative or nearly zero, unless a doubt says otherwise. Forces had an SCF tolerance of 1e-6 eV an atom, which is looser than the default. Each energy had the default, and the program's search for lower electronic states. In a magnetic slab that search keeps the order of the slab's moments.", "r²SCAN+rVV10": "Converged in the same way at its own lattice constant (+0.8%), with a cutoff of 450 eV. Its points began at PBEsol's, and it had no search of its own for other sites or paths.", "RPBE": "Converged in the same way at its own lattice constant (+2.3%), with a cutoff of 420 eV. Its points began at PBEsol's, and it had no search of its own for other sites or paths.", "search": "The learned potential PET-MAD-S v1.6.0 and then PET-OMAD-S v1.0.0, corrected to this case's 12 PBEsol points, proposed the structures. From 6 unlike places it found 2 sites and traced 2 paths between sites. Exchange with the surface's atoms isn't covered. Every energy here is DFT's, but which sites a saddle joins, and the stability of each point in other directions, rest on that corrected potential.", "left_out": "The energies have no zero-point or thermal part, and no spin–orbit coupling. The cell is neutral, and the surface has no defects but those named."}, "known_errors": ["Against 87 measured barriers on flat faces, mostly of metals, r²SCAN+rVV10's median error is 26% (0.08 eV), more often too high than too low, which misses our mark of 20%. Between cases that share an adatom or a substrate and differ by over 0.1 eV, it has the right order in 169 of 186 pairs, with a mean error of 47% of the mean difference. The measurements have errors too, and those of different laboratories sometimes differ severalfold. On the 67 that all three have, the median errors are 25% in r²SCAN+rVV10, 26% in PBEsol and 19% in RPBE.", "Against 26 measured adsorption energies of metal atoms, nearly all on metals, r²SCAN+rVV10's median error is 26% (0.53 eV; always guessing the measured median gives 15%), and it binds too strongly in 21. That misses our mark of 10%.", "A harder search from other starts, begun on another potential, was made for 24 random cases of this sort. It changed none of 31 barriers by over 0.03 eV, and 2 more had a value in only one of the searches. Rearranged structures are only met by chance, and it met one over 0.1 eV below the usual search's lowest in 1 of those cases. In one its lowest site was 1.6 eV (20%) higher.", "In 15 random cases on flat metals, two more layers with a finer k-mesh and more vacuum changed barriers by a mean of 0.01 eV (2% of their mean size) and at most 0.03 eV, and adsorption energies by a mean of 0.04 eV (1% or less of their mean size) and at most 0.14 eV. In 1 case the larger cell gave no barrier. In one more the two cells' lowest sites were unlike structures, 2.8 eV apart.", "In 11 random cases on flat metals, a wider cell changed barriers by a mean of 0.01 eV (3% of their mean size) and at most 0.07 eV, and adsorption energies by a mean of 0.04 eV (1% of their mean size) and at most 0.11 eV. In one more the two cells' lowest sites were unlike structures, 1.1 eV apart."], "meanings": "An adsorption energy is from the clean slab and the free atom, and is negative where the atom binds. A barrier for hopping is the highest saddle on the lowest route that was found from the adatom's lowest site to a copy of it, less that site's energy. A structure counts as rearranged, and not as a site, if an atom of the slab has left its place, or if the adatom lies over 2 Å below where it would touch the slab from above (by covalent radii).", "doubts": ["Some of these results are doubtful; see the notes after them."], "energies_eV": {"barrier for hopping, in the easiest direction": {"PBEsol": 0.213, "r²SCAN+rVV10": 0.298, "RPBE": 0.282}, "adsorption energy": {"PBEsol": -6.993, "r²SCAN+rVV10": -7.001, "RPBE": -6.273}}, "agreement_between_methods": ["The barrier for hopping spans 0.085 eV among these 3 methods, or 32% of their mean size.", "The adsorption energy spans 0.728 eV among these 3 methods, or 11% of their mean size.", "They agree on the sign of each energy that more than one of them gives."], "rates_per_second": {"about": "At 25, 100, 250 and 400 °C, for crossing one copy of that saddle from the site that its barrier counts from, by transition-state theory with no tunnelling or recrossing. Every method takes PBEsol's prefactors, which treat the adatom alone, on a held slab, as a quantum harmonic oscillator. The prefactors haven't been checked against measurements, and an error of 0.1 eV in a barrier changes a rate 49-fold at 25 °C and 5.6-fold at 400 °C.", "hopping, in the easiest direction": {"prefactor": "3.7e12, 3.7e12, 3.7e12, 3.7e12 (from vibrations of 5.4, 5.4 and 8.6 THz at the site, and 7.5 and 8.9 THz across the saddle)", "PBEsol": "9.4e8, 5.0e9, 3.3e10, 9.5e10", "r²SCAN+rVV10": "3.4e7, 3.5e8, 5.0e9, 2.2e10", "RPBE": "6.4e7, 5.8e8, 7.2e9, 2.9e10", "fastest_over_slowest": "27, 14, 6.6, 4.3"}}, "routes_in_PBEsol": {"barrier for hopping, in the easiest direction": "Routes of this height span the whole plane. On the corrected potential one of them has 2 moves, of 1.8 and 1.8 Å, and advances by (3.2, 0.0) Å."}, "sites_and_saddles_in_PBEsol": {"lowest site": {"place": "an fcc hollow (above no atom of the second layer)", "nearest_neighbours_A": "3 Hf at 2.51", "height_over_the_clean_slab's_outermost_atom_A": 1.7, "most_displaced_atom_of_the_slab": "Hf, by 0.10 Å", "adatom's_Hirshfeld_moment_muB": 0.0, "change_in_the_work_function_eV": 0.03, "atoms_around_the_adatom_A": "S 0.00 0.00 0.00; Hf 1.65 0.95 -1.64; Hf -1.65 0.95 -1.64; Hf 0.00 -1.91 -1.64; Hf 0.00 3.68 -1.69; Hf 3.19 -1.84 -1.69; Hf -3.19 -1.84 -1.70"}, "saddle of the hop": {"energy_over_the_lowest_site_eV": 0.213, "place": "0.2 Å from a bridge", "nearest_neighbours_A": "1 Hf at 2.45, 1 Hf at 2.46, 1 Hf at 2.84", "height_over_the_clean_slab's_outermost_atom_A": 1.71, "most_displaced_atom_of_the_slab": "Hf, by 0.20 Å", "adatom's_Hirshfeld_moment_muB": 0.0, "change_in_the_work_function_eV": 0.03, "adatom's_rough_share_of_the_motion_along_the_path": 0.85, "atoms_around_the_adatom_A": "S 0.00 0.00 0.00; Hf -1.73 -0.20 -1.73; Hf 1.73 -0.20 -1.73; Hf 0.00 2.38 -1.55; Hf 0.00 -2.96 -1.64; Hf 0.00 0.67 -4.04"}, "other site 1": {"energy_over_the_lowest_site_eV": 0.171, "place": "an hcp hollow (above an atom of the second layer)", "nearest_neighbours_A": "3 Hf at 2.53", "height_over_the_clean_slab's_outermost_atom_A": 1.84, "most_displaced_atom_of_the_slab": "Hf, by 0.11 Å", "adatom's_Hirshfeld_moment_muB": 0.0, "change_in_the_work_function_eV": 0.04, "atoms_around_the_adatom_A": "S 0.00 0.00 0.00; Hf 1.59 -0.92 -1.73; Hf 0.00 1.84 -1.73; Hf -1.59 -0.92 -1.73; Hf 0.00 -3.67 -1.87; Hf -3.18 1.84 -1.87; Hf 3.18 1.84 -1.87; Hf 0.00 0.00 -4.13"}}, "clean_surface": {"work_function_eV": {"PBEsol": 4.44, "r²SCAN+rVV10": 4.34, "RPBE": 4.19}, "top_layer's_d_band_centre_from_the_Fermi_level_eV": {"PBEsol": {"Hf": 1.63}}, "largest_Hirshfeld_moment_of_an_atom_muB": {"PBEsol": 0.0, "r²SCAN+rVV10": 0.88, "RPBE": 0.59}}, "free_atom": {"moment_muB": {"PBEsol": 2.0, "r²SCAN+rVV10": 2.0, "RPBE": 2.0}}, "notes_on_the_results": {"doubts": ["For the lowest site, the program warned in RPBE that it couldn't confirm the electronic state as the lowest.", "The clean slab is magnetic in r²SCAN+rVV10 (up to 0.88 μB on an atom) and RPBE (up to 0.59 μB on an atom), but not in PBEsol. That magnetism may be an error of the functional, which its values then carry."]}, "run_times": ["r²SCAN+rVV10 relaxation of a bulk metal in the DFT code (2 atoms): 16 s on 8 vCPUs (AMD EPYC).", "r²SCAN+rVV10 relaxation of a clean slab (64 atoms): 4,021 s on 16 vCPUs (AMD EPYC).", "PBEsol relaxation of a bulk metal in the DFT code (2 atoms): 10 s on 8 vCPUs (AMD EPYC).", "PBEsol relaxation of a clean slab, 2 runs (64 atoms): 178 to 655 s each on 16 vCPUs (AMD EPYC).", "search for sites and paths on the learned potential PET-MAD-S v1.6.0 (65 atoms): 83 s on 8 vCPUs (AMD EPYC).", "PBEsol single points that steer the search in the DFT code (65 atoms): 18 s on one H100.", "search for sites and paths on the learned potential PET-OMAD-S v1.0.0, corrected to the DFT points so far, 2 runs (65 atoms): 79 to 106 s each on 8 vCPUs (AMD EPYC).", "PBEsol points that settle a minimum, and its search for lower states, in the DFT code, 2 runs (65 atoms): 39 to 40 s each on one H100.", "PBEsol points that settle a saddle, and its search for lower states, in the DFT code (65 atoms): 46 s on one H100.", "PBEsol single point of a clean slab, with the search for lower states, in the DFT code (64 atoms): 679 s on 16 vCPUs (AMD EPYC).", "PBEsol states of a free atom in the DFT code (1 atoms): 37 s on 8 vCPUs (AMD EPYC).", "PBEsol single points for the adatom's vibrations in the DFT code, 2 runs (65 atoms): 23 to 30 s each on one H100.", "r²SCAN+rVV10 single point of a clean slab, with the search for lower states, in the DFT code (64 atoms): 1,339 s on 16 vCPUs (AMD EPYC).", "r²SCAN+rVV10 states of a free atom in the DFT code (1 atoms): 236 s on 8 vCPUs (AMD EPYC).", "r²SCAN+rVV10 points that settle a minimum, and its search for lower states, in the DFT code, 2 runs (65 atoms): 97 to 233 s each on one H100.", "r²SCAN+rVV10 points that settle a saddle, and its search for lower states, in the DFT code (65 atoms): 96 s on one H100.", "RPBE relaxation of a bulk metal in the DFT code (2 atoms): 22 s on 8 vCPUs (AMD EPYC).", "RPBE relaxation of a clean slab, 2 runs (64 atoms): 407 to 859 s each on 16 vCPUs (AMD EPYC).", "RPBE single point of a clean slab, with the search for lower states, in the DFT code (64 atoms): 857 s on 16 vCPUs (AMD EPYC).", "RPBE states of a free atom in the DFT code (1 atoms): 31 s on 8 vCPUs (AMD EPYC).", "RPBE points that settle a minimum, and its search for lower states, in the DFT code, 2 runs (65 atoms): 64 to 104 s each on one H100.", "RPBE points that settle a saddle, and its search for lower states, in the DFT code (65 atoms): 96 s on one H100."]}